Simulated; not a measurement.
{"formula": "Ca3NiGa3", "space_group": "C2/m", "property": "plasma frequency and Fermi velocity", "method": {"name": "r²SCAN", "program": "The DFT code and BoltzTraP2 26.3.1", "known_error": "In our tests on 28 metals, its plasma frequencies missed the measured ones by 13% in the median and were mostly too high, most of all in the magnets Fe and FeSn, at 1.7 and 2.6 times the measured."}, "notes": ["BoltzTraP2 interpolated the bands from 507 irreducible k-points. The sums over the Fermi surface are at 300 K, without spin–orbit coupling. The plasma frequency is Drude's, unscreened. All electrons are taken to have one mean free path λ, which isn't calculated. Correlations that make electrons heavier are left out."], "values": {"plasma_frequency_eV": 3.32, "rms_fermi_velocity_1e5_m_per_s": 4.38, "resistivity_times_mean_free_path_1e-16_ohm_m2": 20.8, "lowest_plasma_frequency_eV": 1.84, "highest_plasma_frequency_eV": 5.04, "resistivity_times_mean_free_path_along_best_axis_1e-16_ohm_m2": 9.55, "resistivity_times_mean_free_path_along_worst_axis_1e-16_ohm_m2": 57.2}, "structure": {"cell": {"a": 11.136, "b": 4.157, "c": 14.742, "beta": 109.6}, "sites": [["Ca", "4i", 0.0174, 0, 0.388], ["Ca", "4i", 0.1095, 0, 0.9211], ["Ca", "4i", 0.2485, 0, 0.2363], ["Ni", "4i", 0.2697, 0, 0.6091], ["Ga", "4i", 0.3196, 0, 0.458], ["Ga", "4i", 0.3962, 0, 0.921], ["Ga", "4i", 0.4529, 0, 0.7587]], "relaxed_in": "r²SCAN", "starting_structure": "a calculated one from the Alexandria database"}, "ground_state": {"method": "r²SCAN", "program": "dft", "energy_above_hull_meV_per_atom": 36, "magnetic_order": "none"}, "notes_on_the_results": {"notes": ["The plasma frequency is 5.04 eV along b, 2.07 at 13° from c and 1.84 at 13° from the normal to the bc plane, with a root mean square of 3.32. On their own k-mesh, these sums have 0.50 states per eV and atom at the Fermi level.", "The resistivity times λ is 9.55 × 10⁻¹⁶ Ω m² along b, 45.8 along [10−1] and 57.2 at 18° from [101], with a harmonic mean of 20.8."]}, "run_times": {"this_property": ["r²SCAN single point with band energies, 5 runs (14 atoms, 144 k-points): from 17 s (bands at 82 k-points) to 55 s (bands at 320 k-points) on 16 vCPUs (AMD EPYC), summing to 3.4 min.", "BoltzTraP2, band interpolation and Boltzmann transport, 3 runs (14 atoms, 10 bands): from 3 s (82 irreducible k-points) to 4 s (507 irreducible k-points) on 4 vCPUs (AMD EPYC), summing to 10 s.", "Together these used 54 vCPU-minutes."]}}